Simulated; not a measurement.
{"formula": "ZnGaON", "space_group": "Pmc2_1", "property": "infrared spectrum", "method": {"name": "r²SCAN, from the harmonic vibrations at Γ and the Born charges", "program": "dft", "known_error": "In our tests of r²SCAN on 200 measured infrared and Raman lines of 41 crystals, half of the frequencies were within 1.6% and nine in ten within 7%, soft ones worst, but no intensity was compared with a measurement."}, "notes": ["By symmetry, the optical modes are 4A2, seen in Raman spectra alone; and 7A1 + 3B1 + 7B2, seen in both Raman and infrared spectra.", "Only a few kinds of bond are examined in naming a mode's motion, so it may also stretch others.", "The lines are at their harmonic, transverse frequencies. Stability away from Γ wasn't calculated. Intensities are areas, averaged over directions and for a mole of the formula as it's written. A relative one has the largest as 100, and is null where symmetry forbids the line. Brackets give the direction of the field that is absorbed. Only the main shares of the kinetic energy are given.", "The remaining notes are on the crystal's structure and ground state.", "The gap of an oxide of Zn, Cd, In or tetravalent Sn in r²SCAN is often half the real one."], "structure": {"cell": {"a": 3.203, "b": 5.593, "c": 5.199}, "sites": [["Zn", "2a", 0, 0.1532, 0], ["Ga", "2b", 0.5, 0.329, 0.4868], ["O", "2b", 0.5, 0.3481, 0.8582], ["N", "2a", 0, 0.1821, 0.3791]], "relaxed_in": "r²SCAN", "starting_structure": "a calculated one from the Open Quantum Materials Database"}, "values": {"infrared_active_lines": 17, "strongest_line_cm-1": 429, "its_intensity_km_per_mol": 661, "total_intensity_km_per_mol": 2742, "highest_polar_longitudinal_frequency_cm-1": 779, "lines": [{"frequency_cm-1": 109, "symmetry": "A2", "relative_intensity": null, "raman_active": true, "kinetic_energy": "Zn 88%"}, {"frequency_cm-1": 114, "symmetry": "A2", "relative_intensity": null, "raman_active": true, "kinetic_energy": "Ga 80%"}, {"frequency_cm-1": 114, "symmetry": "A1 (∥ c)", "relative_intensity": 0, "raman_active": true, "kinetic_energy": "Zn 53%, Ga 36%"}, {"frequency_cm-1": 150, "symmetry": "B2 (∥ b)", "relative_intensity": 0, "raman_active": true, "kinetic_energy": "Zn 60%, Ga 33%"}, {"frequency_cm-1": 153, "symmetry": "B1 (∥ a)", "relative_intensity": 2, "raman_active": true, "kinetic_energy": "Zn 55%, Ga 39%"}, {"frequency_cm-1": 199, "symmetry": "A1 (∥ c)", "relative_intensity": 0, "raman_active": true, "kinetic_energy": "Zn 51%, Ga 44%"}, {"frequency_cm-1": 259, "symmetry": "B2 (∥ b)", "relative_intensity": 3, "raman_active": true, "kinetic_energy": "Zn 54%, Ga 40%"}, {"frequency_cm-1": 274, "symmetry": "A1 (∥ c)", "relative_intensity": 3, "raman_active": true, "kinetic_energy": "Ga 51%, Zn 45%"}, {"frequency_cm-1": 295, "symmetry": "B2 (∥ b)", "relative_intensity": 0, "raman_active": true, "kinetic_energy": "Ga 57%, Zn 40%"}, {"frequency_cm-1": 333, "symmetry": "A2", "relative_intensity": null, "raman_active": true, "kinetic_energy": "O 94%"}, {"frequency_cm-1": 340, "symmetry": "B1 (∥ a)", "relative_intensity": 59, "raman_active": true, "kinetic_energy": "O 89%"}, {"frequency_cm-1": 429, "symmetry": "A1 (∥ c)", "relative_intensity": 100, "raman_active": true, "kinetic_energy": "O 73%, Ga 15%", "motion": "stretches Ga–O"}, {"frequency_cm-1": 449, "symmetry": "B2 (∥ b)", "relative_intensity": 80, "raman_active": true, "kinetic_energy": "O 60%, N 23%", "motion": "stretches Ga–O"}, {"frequency_cm-1": 469, "symmetry": "A1 (∥ c)", "relative_intensity": 32, "raman_active": true, "kinetic_energy": "O 55%, N 31%", "motion": "stretches Ga–O"}, {"frequency_cm-1": 515, "symmetry": "B2 (∥ b)", "relative_intensity": 50, "raman_active": true, "kinetic_energy": "O 63%, N 23%", "motion": "stretches Ga–O"}, {"frequency_cm-1": 578, "symmetry": "B2 (∥ b)", "relative_intensity": 0, "raman_active": true, "kinetic_energy": "N 71%, O 26%"}, {"frequency_cm-1": 580, "symmetry": "A1 (∥ c)", "relative_intensity": 2, "raman_active": true, "kinetic_energy": "N 58%, O 37%", "motion": "stretches Ga–O"}, {"frequency_cm-1": 637, "symmetry": "A1 (∥ c)", "relative_intensity": 5, "raman_active": true, "kinetic_energy": "N 82%"}, {"frequency_cm-1": 647, "symmetry": "B2 (∥ b)", "relative_intensity": 2, "raman_active": true, "kinetic_energy": "N 69%, O 28%"}, {"frequency_cm-1": 670, "symmetry": "A2", "relative_intensity": null, "raman_active": true, "kinetic_energy": "N 85%", "motion": "stretches Ga–N"}, {"frequency_cm-1": 686, "symmetry": "B1 (∥ a)", "relative_intensity": 75, "raman_active": true, "kinetic_energy": "N 86%", "motion": "stretches Ga–N"}]}, "ground_state": {"method": "r²SCAN", "program": "dft", "energy_above_hull_meV_per_atom": 42, "magnetic_order": "none"}, "notes_on_the_results": {"notes": ["The Born charges, as means over directions and each element's atoms, are 2.02 for Zn, 2.75 for Ga, −2.44 for O and −2.33 for N.", "The remaining notes are on the crystal's structure and ground state.", "The crystal lies 42 meV per atom above another structure of this formula, one from our own calculations in space group P3m1."]}, "run_times": {"this_property": ["r²SCAN DFPT Γ-point phonons, permittivity and Born charges with their ground state (8 atoms, 160 k-points, further k-points of its own for the field's response): 31 s on 16 vCPUs (AMD EPYC)."]}}